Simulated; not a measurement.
{"film": "amorphous In₂O₃", "defect": "an oxygen vacancy", "method": "Plane-wave PAW DFT in VASP 6.6.1, with the potentials In_d, Ga_d_GW, Zn, O and H, at 450 eV, in a periodic amorphous cell of about 72 metal atoms, made self-consistent at the one k-point (¼, ¼, ¼). Each run begins with a rough one in PBEsol, which in a charged cell gives a BRMIX warning, as it starts from neutral atoms. Every run is a single point at a structure that r²SCAN relaxed in our DFT code, in a cell that a learned potential had quenched. A defect's structure is a minimum from a search about one site. It needn't be the lowest there, nor its charge the stable one. The cell has one defect for about 100 O, and a uniform background cancels any charge. Its O are matched to the perfect film's by the least movement, which also names any vacant site, and a distance from the defect is from the nearest of that site and its H. The O K edge is the absorption of X-rays by one O's 1s electron, in the dipole approximation, as the mean of three polarisations. The cell is made self-consistent, without spin, with a whole 1s electron or half of one taken from that O and from the cell, in the meta-GGA r²SCAN or LAK. With that density held, the empty levels are found at four special k-points. A line's energy is its level, plus the cost in total energy of the whole hole in the same functional, plus one constant for each method, which puts crystalline ZnO's highest peak at 537.6 eV, the median of seven published spectra, which span 1.1 eV. Lines are Gaussians, 1 eV wide at half height, and there are no vibrations or excitations of a second electron. Everything is for 528 to 548 eV. The edge is where the cross-section first reaches 0.25 Mb, the mean energy is weighted by it, and a peak is a maximum that stands out by 3% of the highest. An initial-state shift is the depth of r²SCAN's 1s level with no hole, less the mean in the perfect cell. For that, the levels of the half of the atoms that lie furthest from the defect are aligned with the perfect cell's. The O is the hydroxyl's, or at a vacancy the one within 4 Å whose level the vacancy changes most, up or down. It's compared with the O at the same site of the perfect film. A film's spectrum would be the mean over all its O. In, Ga and Zn count as bonded to O within 2.65, 2.35 and 2.5 Å, and to H within 2.45, 2.2 and 2.25, and H to O within 1.3.", "film's_making": "The film is modelled by 7 cubic, periodic and stoichiometric cells of 180 atoms, with no surface and no hydrogen of their own. A learned potential cooled each from a melt, at 30 K/ps from 1,900 to 700 K, at no pressure. Most compositions were cooled more slowly, but those like this one then tend to crystallise. 5 more of this film's cells were dropped for beginning to crystallise. r²SCAN relaxed the cells to zero pressure, though a cube keeps a shear stress of about 1 GPa, and aged them: it put a vacancy (neutral, and +2) or a proton at each O, or a hydride beside each metal atom, relaxed, undid that and relaxed again, and kept any form that was over 0.04 eV lower with no O–O or metal–metal bond. A wider search can still find lower ones. A sputtered or ALD film isn't made so, and its structure may differ.", "known_errors": "At three sites in r²SCAN with a whole hole, a 3×3×3 mesh in place of the four k-points changed the cross-section by 1% on average, and moved the edge and peaks by at most 0.1 eV, though a faint peak can come or go. No larger cell was tried, and no second code has repeated a spectrum.", "lab_check": "Six measured peaks of crystalline β-Ga₂O₃, In₂O₃ and Mg(OH)₂ were compared with our nearest ones. On the scale that we had fixed beforehand, from the highest peaks of ZnO and MgO, r²SCAN's with a whole hole were 1.0 eV off on average, or 30% of the peaks' spacing, which misses our bar of 15%. That matched different peaks of MgO, so after seeing the spectra we set the scale here on ZnO alone. On it the miss is 0.5 eV (15%) with a whole hole in either functional, which is no fresh test. Half a hole does as well on the oxides, but gives no separate first peak in the hydroxide. The heights weren't checked, and we found no measured spectrum of a film like these or of a defect.", "series": "O K edges: oxygen vacancies in amorphous In₂O₃", "cell": {"name": "cell 6, site 78", "atoms_with_no_defect": "In72 O108", "side_Å": 13.45, "film's_density_g/cm³": 6.77}, "charge": "0", "metals_about_the_vacant_site_in_the_perfect_film": "In4", "atoms_within_4_Å_of_the_defect_or_described_below,_by_their_numbers_in_this_cell,_xyz_in_Å": "the vacant site: 0.00 0.00 0.00; In 64: -0.62 -0.28 1.55; In 58: -1.28 -0.33 -1.47; In 41: 1.91 -1.03 -0.74; O 170: 1.33 -1.16 1.56; O 85: 0.72 -0.42 -2.45; O 119: 0.65 1.49 2.04; In 33: 1.13 2.41 0.06; O 160: 2.64 0.91 0.03; O 122: -0.03 2.43 -1.63; O 167: 0.73 -2.91 -0.64; O 163: -1.98 -2.05 1.67; O 115: -2.49 -2.06 -0.88; In 59: 2.57 0.51 2.19; O 96: -2.83 1.03 -1.69; In 10: -1.20 -3.46 0.17; O 143: -1.52 -0.15 3.52; O 150: -1.91 3.14 1.50", "about_this_form": ["In r²SCAN this form's highest filled level lies 0.3 to 0.7 eV under the conduction edge. "], "O": "atom 119", "is": "the most changed O within 4 Å", "neighbours_(and_how_many_O_each_metal_has)": "In at 2.08 Å (5 O), In at 2.16 Å (5 O), In at 2.23 Å (5 O), In at 2.24 Å (4 O)", "from_the_defect_Å": 2.61, "in_the_perfect_film": "In at 2.06 Å (5 O), In at 2.15 Å (5 O), In at 2.20 Å (5 O), In at 2.33 Å (6 O)", "moved_from_there_Å": 0.22, "initial-state_shift_in_r²SCAN_eV": 0.73, "of_which_the_change_from_the_perfect_film_eV": 0.25, "absorption_in_the_perfect_film": {"cross-section_in_Mb_at_every_0.5_eV_from_528_eV": {"r²SCAN, whole hole": "0.00 0.00 0.00 0.00 0.00 0.02 0.07 0.21 0.47 0.84 1.17 1.14 0.91 0.64 0.45 0.39 0.41 0.51 0.63 0.68 0.71 0.72 0.70 0.66 0.63 0.61 0.59 0.58 0.52 0.45 0.42 0.38 0.35 0.34 0.32 0.31 0.30 0.29 0.28 0.27 0.27", "r²SCAN, half a hole": "0.00 0.00 0.00 0.00 0.01 0.05 0.13 0.26 0.47 0.83 1.15 1.25 1.13 0.80 0.54 0.43 0.48 0.61 0.70 0.76 0.81 0.81 0.80 0.81 0.80 0.80 0.81 0.74 0.61 0.56 0.52 0.48 0.45 0.41 0.37 0.36 0.36 0.34 0.31 0.31 0.30", "LAK, whole hole": "0.00 0.00 0.00 0.00 0.00 0.02 0.08 0.24 0.52 0.87 1.13 1.07 0.86 0.60 0.43 0.38 0.41 0.50 0.59 0.65 0.67 0.67 0.66 0.64 0.62 0.60 0.57 0.56 0.52 0.45 0.41 0.38 0.35 0.34 0.32 0.31 0.30 0.29 0.28 0.26 0.26"}, "peaks_in_eV_(and_Mb)": {"r²SCAN, whole hole": "533.2 (1.20), 538.4 (0.72)", "r²SCAN, half a hole": "533.5 (1.25), 540.9 (0.82)", "LAK, whole hole": "533.1 (1.15), 538.3 (0.68)"}, "edge_eV": {"r²SCAN, whole hole": 531.6, "r²SCAN, half a hole": 531.45, "LAK, whole hole": 531.51}, "mean_energy_eV": {"r²SCAN, whole hole": 538.34, "r²SCAN, half a hole": 538.48, "LAK, whole hole": 538.32}}, "absorption_with_the_defect": {"cross-section_in_Mb_at_every_0.5_eV_from_528_eV": {"r²SCAN, whole hole": "0.00 0.00 0.00 0.00 0.01 0.05 0.14 0.26 0.51 1.05 1.28 0.94 0.68 0.56 0.47 0.49 0.52 0.46 0.45 0.54 0.65 0.68 0.67 0.69 0.69 0.60 0.56 0.59 0.55 0.45 0.38 0.34 0.33 0.36 0.38 0.41 0.40 0.39 0.38 0.36 0.32", "r²SCAN, half a hole": "0.00 0.00 0.00 0.01 0.05 0.11 0.19 0.31 0.61 1.11 1.32 1.11 0.90 0.68 0.59 0.59 0.55 0.51 0.56 0.66 0.72 0.73 0.76 0.84 0.82 0.74 0.76 0.75 0.65 0.54 0.46 0.42 0.42 0.42 0.45 0.47 0.46 0.45 0.44 0.39 0.35", "LAK, whole hole": "0.00 0.00 0.00 0.00 0.01 0.07 0.16 0.29 0.58 1.11 1.20 0.83 0.62 0.53 0.45 0.48 0.50 0.44 0.43 0.52 0.62 0.64 0.62 0.66 0.67 0.59 0.54 0.57 0.55 0.45 0.37 0.34 0.34 0.35 0.38 0.41 0.40 0.38 0.38 0.34 0.31"}, "peaks_in_eV_(and_Mb)": {"r²SCAN, whole hole": "532.9 (1.30), 535.9 (0.52), 539.8 (0.70), 545.7 (0.41)", "r²SCAN, half a hole": "532.9 (1.33), 539.7 (0.85), 545.3 (0.47)", "LAK, whole hole": "532.8 (1.25), 535.8 (0.50), 539.8 (0.68), 545.6 (0.41)"}, "edge_eV": {"r²SCAN, whole hole": 531.47, "r²SCAN, half a hole": 531.29, "LAK, whole hole": 531.36}, "mean_energy_eV": {"r²SCAN, whole hole": 538.51, "r²SCAN, half a hole": 538.52, "LAK, whole hole": 538.5}}, "change_from_the_perfect_film_eV": {"edge": {"r²SCAN, whole hole": -0.13, "r²SCAN, half a hole": -0.17, "LAK, whole hole": -0.15}, "mean energy": {"r²SCAN, whole hole": 0.17, "r²SCAN, half a hole": 0.05, "LAK, whole hole": 0.17}}, "run_times": ["r²SCAN ground state, with core levels and field gradients, in VASP, 2 runs (179 to 180 atoms): 550 to 596 s each on 16 vCPUs (AMD EPYC).", "r²SCAN single point with a core hole, and its absorption at that density, in VASP, 2 runs (179 to 180 atoms): 2,519 to 2,725 s each on 16 vCPUs (AMD EPYC, Intel Xeon).", "r²SCAN single point with half a core hole, and its absorption at that density, in VASP, 2 runs (179 to 180 atoms): 2,073 to 2,882 s each on 16 vCPUs (Intel Xeon).", "LAK single point with a core hole, and its absorption at that density, in VASP, 2 runs (179 to 180 atoms): 1,991 to 2,696 s each on 16 vCPUs (AMD EPYC, Intel Xeon).", "LAK ground state, with core levels and field gradients, in VASP, 2 runs (179 to 180 atoms): 813 to 957 s each on 16 vCPUs (AMD EPYC)."]}